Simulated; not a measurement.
{"formula": "Sc2Ni3Cu", "space_group": "P6_3/mmc", "property": "orbital make-up of the electronic states", "method": {"name": "r²SCAN, with Löwdin's projections of the states", "program": "our DFT code", "known_error": "In our tests on 61 crystals, our DFT code and VASP agreed within 0.05 eV on a centre and 1 point on a share nine times in ten, but another choice of orbitals often changes a share by 10 to 60% of itself, and typically moves a centre by 0.1 eV, or by 0.3 for an early metal's d and 0.7 for a metal's p."}, "notes": ["Our DFT code projects the states on free atoms' orbitals, made orthogonal by Löwdin's method, and our own script averages over energy, so counts and shares are approximate.", "A shell's centre is the mean energy of the middle 80% of its filled states, over all its element's atoms, and its marks are the means around their 10% and 90% points. Its count includes its share of the bonds, so a formally empty shell has one too.", "Energies are from the Fermi level, and states are counted down to −12 eV, or −17 for Sc 3d. A shell may have gaps between its marks, so its centre is a mean and needn't be a level. Weight in a distant band can pull a mark far out, and the centre too.", "Densities of states are of both spins, and are converged to about 5%, except beside narrow peaks and in dips. Those at the Fermi level are averaged over about 0.1 eV, so beside a steep edge they take in its tail.", "The rest of the states lies in shells that aren't named, such as most elements' outer s, or in no orbital, as between the atoms. Most metals' empty p shells aren't projected on, so their neighbours' counts and shares take in part of that weight.", "The d shell of Sc is wide enough to take in part of the neighbours' states, so its weight in the filled states and at the Fermi level can be too high."], "structure": {"cell": {"a": 4.931, "c": 7.807}, "sites": [["Sc", "4f", "1/3", "2/3", 0.0611], ["Ni", "6h", 0.8315, 0.663, 0.25], ["Cu", "2a", 0, 0, 0]], "relaxed_in": "r²SCAN", "starting_structure": "a calculated one from the Alexandria database"}, "values": {"filled_shells": {"Sc 3d": {"electrons_per_atom": 1.9, "centre_eV": -2.3, "lower_mark_eV": -4.5, "upper_mark_eV": -0.4}, "Ni 3d": {"electrons_per_atom": 8.9, "centre_eV": -2.03, "lower_mark_eV": -3.5, "upper_mark_eV": -0.8}, "Cu 3d": {"electrons_per_atom": 9.7, "centre_eV": -3.49, "lower_mark_eV": -4.3, "upper_mark_eV": -1.7}}, "states_at_the_fermi_level_per_eV_per_atom": 0.51, "mean_states_per_eV_per_atom_in_ranges_from_the_fermi_level": {"−1.5 to 0 eV": 1.25, "−0.3 to 0 eV": 0.44, "0 to 0.3 eV": 0.59, "0 to 1.5 eV": 1.01}, "shares_at_the_fermi_level_percent": {"Ni 3d": 35, "Sc 3d": 32, "Cu 3d": 4, "the rest": 29}, "states_at_the_fermi_level_per_eV_per_atom_of_its_element": {"Sc 3d": 0.48, "Ni 3d": 0.36, "Cu 3d": 0.12}}, "ground_state": {"method": "r²SCAN", "program": "our DFT code", "energy_above_hull_meV_per_atom": 0, "magnetic_order": "none"}, "notes_on_the_results": {"notes": ["Within 1.5 eV of the Fermi level the density of states, per eV and atom and averaged over about 0.1 eV, is highest (2.09) at −0.95 eV. Within 1.5 eV of the Fermi level it is lowest (0.43) at −0.15 eV."]}, "run_times": {"this_property": ["Our DFT code, r²SCAN single point with density of states (12 atoms, 320 k-points, 2,025-point k-mesh for the density of states): 16 s on 16 vCPUs (AMD EPYC)."]}}